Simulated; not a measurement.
{"material": "Be on InAlP₂(001)", "family": "semiconductors under one contact", "design": {"semiconductor": "InAlP2", "face": "(001)", "contact": "Be"}, "name": "Be on InAlP₂(001)", "semiconductor": "InAlP2", "semiconductor_face": "(001)", "contact": "Be", "contact_structure": "hcp", "contact_space_group": "P6_3/mmc", "spin": "none, so any magnetic order is left out", "terminating_element": null, "segregated_element": null, "method": "Periodic cells of alternating semiconductor and contact, each with two interfaces and its own orientation of the contact, which takes the strain. The learned potential PET-MAD chose each cell's endings and arrangement. Our DFT code then relaxed all but the semiconductor's middle in r²SCAN (PAW, 480 eV). A barrier joins r²SCAN's Fermi level to the bulk's HSE06 band edges through the electrostatic potential in that middle, with spin–orbit coupling in the valence edge. It and the interface energy are means of the cell's two interfaces. The interface energy is against the bulk semiconductor and the strained contact, whose strain energy is the learned potential's, at the chemical potentials given, which are in the middle of any range that is left free, and against the pure element for any added atoms. That with no reservoir has each cell at the potentials that favour it least, of those that the two crystals allow with the difference between the two mixed elements held as given. A relaxation has settled once its forces are under 0.12 eV/Å and the next step promises under 0.03 eV, or once they are under 0.35 eV/Å and two steps have gained under 0.03 eV.", "check_against_measurements": {"summary": "The calculated electron barriers were compared with 84 published values, for cleanly laid metals and a few silicides on 16 semiconductors, and their difference between two semiconductors under one contact was 0.42 eV off (root mean square), or 0.38 eV without two partly finished cases. Diamond, SiC, GaN and ZnO were then set aside, as their barriers had been 0.6 to 1.2 eV off in separate checks of changing the contact, and on the other eleven it was 0.30 eV off, against 0.58 eV for predicting none, with barriers that were 0.16 eV too low on average, and nearly 0.4 eV on ZnS, ZnTe and CdTe. The difference between two contacts on one III–V crystal was worse than predicting none, and so was that between two nitrides or other such compounds on Si or Ge. On Ge, counting a later comparison, six of the seven contacts that were calculated under 0.35 eV measure 0.49 to 0.60. The ordered alloys, InAs, GaSb, AlSb, AlP, BP, BAs, BeTe, CdSe, the polar faces of CdS, compound contacts on any of these but Si and Ge, hole barriers, interface energies and the effect of changing the face are unchecked.", "properties": {"electron barrier": {"bar": "missed, with an error in a change of 0.42 eV, against a bar of 0.40 and 1.50 for predicting no change, once two partly finished cases are counted", "least_change_taken_as_resolved": "0.45 eV"}}, "failed": {"a barrier's change between two contacts on one III–V crystal": "an error in a change of 0.22 eV, against a bar of 0.40 and 0.17 for predicting no change", "a barrier's change between two nitrides or other such compounds on Si or Ge": "an error in a change of 0.36 eV, against a bar of 0.40 and 0.26 for predicting no change"}}, "notes": ["every interface is clean and at 0 K; the search lets the outer 3 to 4 Å of each crystal mix, which for a reactive metal can take up most or all of the contact, as that may be only 11 Å thick", "the search is short and can miss the lowest arrangement, and the barriers have no image lowering or band bending", "the k-mesh is shifted to leave out the zone's centre, so states at a band's very edge aren't sampled; a negative barrier means that the Fermi level lies in the band, and its size is rough", "VASP supplied the band edges' small steps from the k-mesh to the true extrema, and the spin–orbit shift", "the two mixed elements' chemical potentials differ as the energies of formation of InP and AlP do, or as nearly as the contact allows", "InAlP₂ is an ordered crystal, which stands for the alloy with equal parts"], "caution": "Some of these results are doubtful; see the notes after them.", "electron_barrier_eV": 0.85, "hole_barrier_eV": 1.38, "hse06_band_gap_eV": 2.23, "interface_energy_J_per_m2": 1.43, "interface_energy_with_no_reservoir_J_per_m2": 1.61, "values_are": "means over the cells", "cells_without_a_result": 0, "barrier_standard_error_eV": 0.08, "barrier_standard_error_is": "from the 0.14 eV by which such a contact's cells usually scatter", "chemical_potentials_against_the_elements_eV": {"In": -0.36, "Al": -1.1, "P": -0.36, "Be": 0.0}, "cells": [{"contact_face": "(10-11)", "contact_strains_percent": [1.2, -1.4], "area_angstrom2": 64.4, "formula": "Al16Be112In16P36", "electron_barrier_eV": 0.79, "hole_barrier_eV": 1.44, "interface_energy_J_per_m2": 1.53, "k_mesh": [4, 4, 1], "largest_force_eV_per_angstrom": 0.067, "relaxation_settled": true, "thickest_mixed_layer_angstrom": 0.0, "contact_atoms": 112, "contact_atoms_over_3.6_angstrom_from_the_semiconductors": 75, "structure_from_the_learned_potential": {"lattice_angstrom": [[-8.024, 0.0, 0.0], [-4.012, -8.024, 0.0], [2.599, 2.689, 38.103]], "species": ["Be", "Be", "Be", "Be", "Be", "Be", "Be", "Be", "Be", "Be", "Be", "Be", "Be", "Be", "Be", "Be", "Be", "Be", "Be", "Be", "Be", "Be", "Be", "Be", "Be", "Be", "Be", "Be", "P", "P", "P", "P", "In", "In", "In", "In", "P", "P", "P", "P", "Al", "Al", "Al", "Al", "P", "P", "P", "P", "In", "In", "In", "In", "P", "P", "P", "P", "Al", "Al", "Al", "Al", "P", "P", "P", "P", "In", "In", "In", "In", "P", "P", "P", "P", "Al", "Al", "Al", "Al", "P", "P", "P", "P", "In", "In", "In", "In", "P", "P", "P", "P", "Al", "Al", "Al", "Al", "P", "P", "P", "P", "Be", "Be", "Be", "Be", "Be", "Be", "Be", "Be", "Be", "Be", "Be", "Be", "Be", "Be", "Be", "Be", "Be", "Be", "Be", "Be", "Be", "Be", "Be", "Be", "Be", "Be", "Be", "Be", "Be", "Be", "Be", "Be", "Be", "Be", "Be", "Be", "Be", "Be", "Be", "Be", "Be", "Be", "Be", "Be", "Be", "Be", "Be", "Be", "Be", "Be", "Be", "Be", "Be", "Be", "Be", "Be", "Be", "Be", "Be", "Be", "Be", "Be", "Be", "Be", "Be", "Be", "Be", "Be", "Be", "Be", "Be", "Be", "Be", "Be", "Be", "Be", "Be", "Be", "Be", "Be", "Be", "Be", "Be", "Be"], "cartesian_positions_angstrom": [[-4.101, -2.295, -14.972], [-8.112, -5.719, -14.972], [-8.098, -1.118, -14.961], [-4.087, -6.897, -14.963], [-8.094, -3.45, -14.963], [-4.082, -4.565, -14.964], [-8.094, -8.018, -14.926], [-5.938, -8.019, -14.711], [-9.952, -4.572, -14.717], [-5.94, -3.442, -14.714], [-5.935, -5.748, -14.659], [-1.924, -2.267, -14.658], [-5.934, -1.156, -14.621], [-9.946, -6.86, -14.621], [-7.168, -4.573, -13.265], [-3.157, -3.44, -13.267], [-7.187, -2.322, -13.225], [-3.174, -5.691, -13.227], [-3.169, -1.145, -13.216], [-7.18, -6.868, -13.216], [-11.148, -8.019, -13.168], [-4.994, -4.66, -13.005], [-9.006, -3.356, -13.004], [-0.972, -1.131, -12.969], [-4.982, -6.884, -12.971], [-9.025, -5.652, -12.939], [-5.011, -2.361, -12.934], [-8.992, -8.02, -12.916], [-6.183, -8.016, -11.573], [-10.194, -4.298, -11.564], [-6.179, -3.718, -11.56], [-6.201, -0.0, -11.25], [-1.943, -2.127, -9.986], [-5.952, -5.882, -9.981], [-10.025, -6.088, -9.724], [-6.018, -1.929, -9.714], [-3.927, -2.02, -8.324], [-7.94, -5.99, -8.324], [-4.047, -5.989, -8.268], [-8.066, -2.022, -8.265], [-3.973, 0.007, -7.024], [-4.034, -8.016, -6.986], [-4.008, -3.991, -6.975], [-8.022, -4.02, -6.974], [-2.003, -4.022, -5.694], [-6.014, -4.002, -5.696], [-10.013, -8.023, -5.739], [-6.02, -8.023, -5.691], [-10.03, -6.018, -4.14], [-6.018, -6.018, -4.14], [-6.018, -2.006, -4.14], [-2.006, -2.006, -4.14], [-8.024, -6.018, -2.588], [-4.012, -6.018, -2.588], [-4.012, -2.006, -2.588], [-8.024, -2.006, -2.588], [-8.024, -4.012, -1.294], [-4.012, -4.012, -1.294], [-8.024, -8.024, -1.294], [0.0, 0.0, -1.294], [-2.006, -4.012, 0.0], [-6.018, -4.012, 0.0], [-10.03, -8.024, 0.0], [-6.018, -8.024, 0.0], [-10.03, -6.018, 1.552], [-6.018, -6.018, 1.552], [-6.018, -2.006, 1.552], [-2.006, -2.006, 1.552], [-8.024, -6.018, 3.104], [-4.012, -6.018, 3.104], [-4.012, -2.006, 3.104], [-8.024, -2.006, 3.104], [-8.024, -4.012, 4.398], [-4.012, -4.012, 4.398], [-8.024, -8.024, 4.398], [0.0, 0.0, 4.398], [-2.006, -4.024, 5.686], [-6.013, -4.012, 5.73], [-10.034, -8.056, 5.706], [-6.016, -7.999, 5.684], [-2.01, -1.994, 7.181], [-10.07, -6.033, 7.218], [-5.996, -6.026, 7.278], [-6.003, -2.011, 7.304], [-8.063, -6.109, 8.755], [-8.083, -1.989, 8.776], [-3.937, -2.045, 8.816], [-3.988, -5.994, 8.864], [-8.061, -4.074, 9.94], [-3.954, -0.053, 10.11], [-11.977, -8.022, 10.125], [-3.998, -3.992, 10.213], [-6.153, -3.727, 11.217], [-5.952, -0.419, 11.392], [-5.96, -7.715, 11.417], [-9.927, -4.147, 11.437], [-6.94, -2.018, 12.575], [-3.058, -2.991, 12.855], [-7.053, -6.487, 12.856], [-3.074, -5.295, 12.867], [-3.024, -0.786, 12.894], [-11.051, -7.5, 12.911], [-7.076, -4.271, 12.962], [-4.948, -4.167, 13.054], [-4.887, -6.484, 13.062], [-0.876, -0.758, 13.07], [-8.925, -3.031, 13.078], [-8.936, -5.33, 13.085], [-4.836, -1.829, 13.098], [-8.921, -7.59, 13.129], [-6.103, -3.024, 14.543], [-2.101, -1.888, 14.543], [-6.102, -5.34, 14.556], [-10.129, -6.451, 14.569], [-6.114, -0.728, 14.575], [-6.117, -7.626, 14.604], [-2.122, -4.167, 14.609], [-7.946, -1.892, 14.796], [-3.966, -7.624, 14.836], [-7.987, -4.175, 14.853], [-3.964, -0.711, 14.852], [-3.955, -3.057, 14.87], [-7.956, -6.464, 14.884], [-3.949, -5.314, 14.889], [-9.204, -7.616, 16.293], [-5.198, -6.484, 16.278], [-9.212, -5.315, 16.288], [-5.202, -1.885, 16.263], [-1.181, -0.745, 16.276], [-5.194, -4.177, 16.279], [-9.211, -3.026, 16.275], [-7.041, -7.622, 16.595], [-11.047, -6.482, 16.586], [-7.038, -5.321, 16.585], [-3.022, -1.88, 16.581], [-7.039, -0.742, 16.57], [-3.032, -4.176, 16.594], [-7.042, -3.028, 16.565], [-4.269, -0.742, 17.995], [-4.267, -7.624, 17.997], [-8.279, -6.469, 17.99], [-4.269, -3.03, 17.99], [-8.28, -1.887, 17.979], [-4.269, -5.331, 17.984], [-8.28, -4.175, 17.997], [-2.103, -0.741, 18.296], [-10.125, -7.618, 18.299], [-6.111, -6.47, 18.304], [-2.1, -3.032, 18.298], [-6.113, -1.889, 18.289], [-10.123, -5.326, 18.303], [-6.115, -4.181, 18.293], [-3.341, -1.89, 19.703], [-7.352, -0.742, 19.703], [-7.353, -7.616, 19.706], [-3.342, -4.181, 19.7], [-7.353, -3.038, 19.701], [-3.343, -6.474, 19.701], [-7.352, -5.325, 19.719], [-1.174, -1.89, 20.002], [-5.185, -0.741, 20.006], [-5.186, -7.616, 20.02], [-9.197, -4.178, 20.015], [-5.187, -3.039, 20.016], [-9.196, -6.476, 20.016], [-5.187, -5.327, 20.009], [-2.418, -3.034, 21.415], [-6.428, -1.885, 21.404], [-2.416, -0.748, 21.406], [-10.434, -5.328, 21.411], [-6.427, -4.186, 21.436], [-10.442, -7.623, 21.416], [-6.428, -6.469, 21.435], [-8.266, -3.039, 21.723], [-4.26, -1.892, 21.713], [-8.271, -0.742, 21.713], [-8.27, -5.328, 21.733], [-4.257, -4.187, 21.72], [-8.265, -7.618, 21.727], [-4.257, -6.47, 21.72]]}, "structure_relaxed_in_r2scan": {"lattice_angstrom": [[-8.024, 0.0, 0.0], [-4.012, -8.024, 0.0], [2.583, 2.689, 38.059]], "species": ["Be", "Be", "Be", "Be", "Be", "Be", "Be", "Be", "Be", "Be", "Be", "Be", "Be", "Be", "Be", "Be", "Be", "Be", "Be", "Be", "Be", "Be", "Be", "Be", "Be", "Be", "Be", "Be", "P", "P", "P", "P", "In", "In", "In", "In", "P", "P", "P", "P", "Al", "Al", "Al", "Al", "P", "P", "P", "P", "In", "In", "In", "In", "P", "P", "P", "P", "Al", "Al", "Al", "Al", "P", "P", "P", "P", "In", "In", "In", "In", "P", "P", "P", "P", "Al", "Al", "Al", "Al", "P", "P", "P", "P", "In", "In", "In", "In", "P", "P", "P", "P", "Al", "Al", "Al", "Al", "P", "P", "P", "P", "Be", "Be", "Be", "Be", "Be", "Be", "Be", "Be", "Be", "Be", "Be", "Be", "Be", "Be", "Be", "Be", "Be", "Be", "Be", "Be", "Be", "Be", "Be", "Be", "Be", "Be", "Be", "Be", "Be", "Be", "Be", "Be", "Be", "Be", "Be", "Be", "Be", "Be", "Be", "Be", "Be", "Be", "Be", "Be", "Be", "Be", "Be", "Be", "Be", "Be", "Be", "Be", "Be", "Be", "Be", "Be", "Be", "Be", "Be", "Be", "Be", "Be", "Be", "Be", "Be", "Be", "Be", "Be", "Be", "Be", "Be", "Be", "Be", "Be", "Be", "Be", "Be", "Be", "Be", "Be", "Be", "Be", "Be", "Be"], "cartesian_positions_angstrom": [[-4.118, -2.312, -14.96], [-8.128, -5.708, -14.951], [-8.103, -1.116, -14.947], [-4.091, -6.914, -14.942], [-8.098, -3.453, -14.953], [-4.086, -4.571, -14.954], [-8.102, -8.03, -14.915], [-5.942, -8.028, -14.696], [-9.963, -4.567, -14.705], [-5.944, -3.459, -14.7], [-5.936, -5.758, -14.628], [-1.926, -2.262, -14.631], [-5.946, -1.156, -14.592], [-9.948, -6.873, -14.596], [-7.176, -4.57, -13.287], [-3.165, -3.445, -13.3], [-7.204, -2.324, -13.234], [-3.189, -5.693, -13.241], [-3.189, -1.141, -13.245], [-7.204, -6.879, -13.259], [-11.146, -8.023, -13.16], [-4.992, -4.662, -13.002], [-9.006, -3.357, -13.008], [-0.984, -1.125, -12.969], [-4.99, -6.889, -12.969], [-9.038, -5.648, -12.948], [-5.021, -2.372, -12.942], [-8.991, -8.039, -12.924], [-6.217, -8.004, -11.59], [-10.223, -4.333, -11.599], [-6.206, -3.707, -11.575], [-6.196, 0.012, -11.243], [-1.912, -2.131, -10.023], [-5.927, -5.878, -10.006], [-10.026, -6.078, -9.711], [-6.015, -1.929, -9.72], [-3.911, -2.025, -8.342], [-7.925, -5.986, -8.332], [-4.054, -5.989, -8.255], [-8.066, -2.02, -8.261], [-3.971, 0.003, -7.043], [-4.032, -8.019, -6.986], [-4.005, -3.987, -6.979], [-8.017, -4.022, -6.978], [-2.0, -4.02, -5.683], [-6.012, -3.999, -5.684], [-10.01, -8.023, -5.728], [-6.022, -8.023, -5.682], [-10.03, -6.018, -4.14], [-6.018, -6.018, -4.14], [-6.018, -2.006, -4.14], [-2.006, -2.006, -4.14], [-8.024, -6.018, -2.588], [-4.012, -6.018, -2.588], [-4.012, -2.006, -2.588], [-8.024, -2.006, -2.588], [-8.024, -4.012, -1.294], [-4.012, -4.012, -1.294], [-8.024, -8.024, -1.294], [0.0, 0.0, -1.294], [-2.006, -4.012, 0.0], [-6.018, -4.012, 0.0], [-10.03, -8.024, 0.0], [-6.018, -8.024, 0.0], [-10.03, -6.018, 1.552], [-6.018, -6.018, 1.552], [-6.018, -2.006, 1.552], [-2.006, -2.006, 1.552], [-8.024, -6.018, 3.104], [-4.012, -6.018, 3.104], [-4.012, -2.006, 3.104], [-8.024, -2.006, 3.104], [-8.024, -4.012, 4.398], [-4.012, -4.012, 4.398], [-8.024, -8.024, 4.398], [0.0, 0.0, 4.398], [-2.005, -4.019, 5.683], [-6.022, -3.999, 5.716], [-10.035, -8.036, 5.708], [-6.017, -8.002, 5.683], [-2.006, -1.995, 7.198], [-10.056, -6.017, 7.241], [-6.029, -6.015, 7.263], [-6.02, -2.0, 7.302], [-8.057, -6.079, 8.804], [-8.085, -1.987, 8.804], [-3.954, -1.997, 8.8], [-4.023, -5.964, 8.82], [-8.027, -4.054, 10.031], [-3.973, -0.04, 10.158], [-12.001, -7.971, 10.088], [-3.987, -3.961, 10.148], [-6.067, -3.634, 11.249], [-6.027, -0.335, 11.351], [-5.958, -7.722, 11.439], [-9.973, -4.138, 11.438], [-6.919, -1.969, 12.608], [-3.031, -2.994, 12.911], [-7.047, -6.524, 12.912], [-3.052, -5.302, 12.904], [-3.02, -0.801, 12.925], [-11.043, -7.473, 12.951], [-7.046, -4.313, 12.95], [-4.918, -4.186, 13.126], [-4.875, -6.472, 13.089], [-0.861, -0.763, 13.109], [-8.9, -3.043, 13.097], [-8.903, -5.355, 13.092], [-4.801, -1.875, 13.179], [-8.912, -7.615, 13.15], [-6.091, -3.032, 14.553], [-2.088, -1.899, 14.548], [-6.088, -5.352, 14.562], [-10.104, -6.459, 14.57], [-6.098, -0.743, 14.575], [-6.106, -7.639, 14.616], [-2.093, -4.172, 14.62], [-7.912, -1.902, 14.795], [-3.951, -7.648, 14.849], [-7.974, -4.176, 14.848], [-3.949, -0.696, 14.868], [-3.941, -3.091, 14.881], [-7.93, -6.478, 14.902], [-3.925, -5.329, 14.9], [-9.196, -7.62, 16.287], [-5.192, -6.499, 16.274], [-9.208, -5.31, 16.276], [-5.192, -1.886, 16.258], [-1.175, -0.75, 16.271], [-5.179, -4.184, 16.282], [-9.197, -3.038, 16.266], [-7.027, -7.63, 16.601], [-11.029, -6.486, 16.584], [-7.02, -5.319, 16.584], [-2.996, -1.887, 16.586], [-7.022, -0.749, 16.568], [-3.02, -4.176, 16.595], [-7.024, -3.034, 16.568], [-4.266, -0.738, 17.985], [-4.263, -7.631, 17.984], [-8.286, -6.472, 17.972], [-4.267, -3.043, 17.972], [-8.288, -1.894, 17.96], [-4.27, -5.335, 17.966], [-8.274, -4.176, 17.992], [-2.097, -0.749, 18.296], [-10.12, -7.622, 18.301], [-6.112, -6.481, 18.303], [-2.1, -3.04, 18.3], [-6.112, -1.894, 18.28], [-10.123, -5.334, 18.295], [-6.11, -4.19, 18.291], [-3.35, -1.893, 19.679], [-7.36, -0.743, 19.682], [-7.361, -7.621, 19.693], [-3.345, -4.186, 19.688], [-7.361, -3.045, 19.684], [-3.349, -6.482, 19.681], [-7.362, -5.324, 19.701], [-1.189, -1.898, 19.99], [-5.193, -0.757, 19.994], [-5.192, -7.622, 20.022], [-9.203, -4.19, 20.006], [-5.189, -3.045, 20.015], [-9.207, -6.478, 20.001], [-5.198, -5.338, 20.0], [-2.439, -3.047, 21.4], [-6.446, -1.889, 21.385], [-2.431, -0.758, 21.389], [-10.45, -5.338, 21.393], [-6.449, -4.189, 21.427], [-10.461, -7.632, 21.401], [-6.446, -6.479, 21.424], [-8.283, -3.044, 21.716], [-4.283, -1.896, 21.697], [-8.29, -0.756, 21.696], [-8.293, -5.342, 21.71], [-4.268, -4.2, 21.714], [-8.281, -7.625, 21.722], [-4.274, -6.473, 21.707]]}}, {"contact_face": "(0001)", "contact_strains_percent": [0.2, -3.5], "area_angstrom2": 64.4, "formula": "Al16Be135In20P32", "electron_barrier_eV": 0.89, "hole_barrier_eV": 1.34, "interface_energy_J_per_m2": 1.36, "k_mesh": [4, 4, 1], "largest_force_eV_per_angstrom": 0.052, "relaxation_settled": true, "thickest_mixed_layer_angstrom": 0.0, "contact_atoms": 135, "contact_atoms_over_3.6_angstrom_from_the_semiconductors": 105, "structure_from_the_learned_potential": {"lattice_angstrom": [[8.024, 0.0, 0.0], [0.0, 8.024, 0.0], [-0.978, 0.154, 41.656]], "species": ["Be", "Be", "Be", "Be", "Be", "Be", "Be", "Be", "Be", "Be", "Be", "Be", "Be", "Be", "Be", "Be", "Be", "Be", "Be", "Be", "Be", "Be", "Be", "Be", "Be", "Be", "Be", "Be", "Be", "Be", "In", "In", "In", "In", "P", "P", "P", "P", "Al", "Al", "Al", "Al", "P", "P", "P", "P", "In", "In", "In", "In", "P", "P", "P", "P", "Al", "Al", "Al", "Al", "P", "P", "P", "P", "In", "In", "In", "In", "P", "P", "P", "P", "Al", "Al", "Al", "Al", "P", "P", "P", "P", "In", "In", "In", "In", "P", "P", "P", "P", "Al", "Al", "Al", "Al", "P", "P", "P", "P", "In", "In", "In", "In", "Be", "Be", "Be", "Be", "Be", "Be", "Be", "Be", "Be", "Be", "Be", "Be", "Be", "Be", "Be", "Be", "Be", "Be", "Be", "Be", "Be", "Be", "Be", "Be", "Be", "Be", "Be", "Be", "Be", "Be", "Be", "Be", "Be", "Be", "Be", "Be", "Be", "Be", "Be", "Be", "Be", "Be", "Be", "Be", "Be", "Be", "Be", "Be", "Be", "Be", "Be", "Be", "Be", "Be", "Be", "Be", "Be", "Be", "Be", "Be", "Be", "Be", "Be", "Be", "Be", "Be", "Be", "Be", "Be", "Be", "Be", "Be", "Be", "Be", "Be", "Be", "Be", "Be", "Be", "Be", "Be", "Be", "Be", "Be", "Be", "Be", "Be", "Be", "Be", "Be", "Be", "Be", "Be", "Be", "Be", "Be", "Be", "Be", "Be", "Be", "Be", "Be", "Be", "Be", "Be"], "cartesian_positions_angstrom": [[3.678, 5.618, -13.933], [0.447, 0.796, -13.932], [7.406, 4.55, -13.922], [4.728, 1.872, -13.919], [5.258, 4.021, -13.918], [4.192, 7.764, -13.912], [0.983, 2.952, -13.908], [5.806, 6.157, -13.906], [7.952, 6.685, -13.907], [2.589, 1.347, -13.906], [6.872, 2.413, -13.906], [1.518, 5.082, -13.902], [2.052, 7.239, -13.898], [3.121, 3.49, -13.896], [6.324, 0.275, -13.89], [2.467, 6.001, -12.188], [1.333, 1.704, -12.158], [5.622, 2.797, -12.146], [4.572, 6.534, -12.116], [7.255, 1.175, -12.115], [3.503, 2.257, -12.117], [6.739, 7.068, -12.099], [6.184, 4.904, -12.101], [0.286, 5.449, -12.098], [4.044, 4.396, -12.087], [7.774, 3.329, -12.086], [0.829, 7.596, -12.056], [5.095, 0.648, -12.052], [2.97, 0.114, -12.026], [1.894, 3.859, -11.983], [1.876, 5.926, -9.885], [6.144, 1.977, -9.887], [2.136, 2.078, -9.88], [5.897, 6.128, -9.874], [0.104, 2.006, -8.303], [3.911, 6.022, -8.298], [4.117, 2.014, -8.298], [7.926, 6.027, -8.292], [4.024, 4.021, -6.986], [8.021, 4.016, -6.988], [4.009, 8.029, -6.989], [0.012, 0.007, -6.984], [6.022, -0.0, -5.711], [6.023, 4.011, -5.7], [2.011, 0.001, -5.7], [2.011, 4.012, -5.711], [6.018, 6.018, -4.14], [6.018, 2.006, -4.14], [2.006, 6.018, -4.14], [2.006, 2.006, -4.14], [0.0, 6.018, -2.588], [0.0, 2.006, -2.588], [4.012, 6.018, -2.588], [4.012, 2.006, -2.588], [0.0, 0.0, -1.294], [8.024, 4.012, -1.294], [4.012, 8.024, -1.294], [4.012, 4.012, -1.294], [6.018, 0.0, 0.0], [6.018, 4.012, 0.0], [2.006, 0.0, 0.0], [2.006, 4.012, 0.0], [6.018, 6.018, 1.552], [6.018, 2.006, 1.552], [2.006, 6.018, 1.552], [2.006, 2.006, 1.552], [0.0, 6.018, 3.104], [0.0, 2.006, 3.104], [4.012, 6.018, 3.104], [4.012, 2.006, 3.104], [0.0, 0.0, 4.398], [8.024, 4.012, 4.398], [4.012, 8.024, 4.398], [4.012, 4.012, 4.398], [6.019, -0.016, 5.697], [6.019, 3.995, 5.695], [2.006, 0.001, 5.699], [2.006, 4.013, 5.698], [6.01, 5.998, 7.24], [6.023, 1.99, 7.242], [2.013, 6.021, 7.246], [1.991, 2.01, 7.244], [4.009, 1.992, 8.79], [-0.002, 6.005, 8.795], [4.016, 6.002, 8.821], [8.018, 1.995, 8.828], [4.01, 3.979, 10.088], [4.02, 0.002, 10.086], [8.02, 7.994, 10.093], [-0.004, 4.018, 10.098], [2.012, 7.898, 11.381], [2.007, 3.895, 11.4], [6.007, 4.078, 11.408], [6.021, 0.072, 11.411], [1.894, 1.853, 12.959], [2.173, 5.881, 12.977], [5.838, 6.106, 12.985], [6.153, 2.103, 12.998], [0.363, 1.888, 15.107], [3.605, 6.705, 15.116], [4.13, 0.81, 15.144], [7.346, 5.621, 15.164], [4.664, 2.949, 15.175], [0.924, 4.034, 15.187], [7.883, 7.761, 15.19], [1.986, 0.277, 15.197], [3.071, 4.546, 15.205], [6.817, 3.499, 15.216], [5.208, 5.056, 15.227], [5.743, 7.243, 15.245], [2.535, 2.445, 15.254], [1.435, 6.178, 15.271], [6.259, 1.323, 15.282], [4.828, 6.309, 16.997], [3.766, 2.03, 17.002], [0.018, 3.105, 17.006], [3.218, 7.927, 17.004], [2.691, 5.784, 17.006], [6.973, 6.851, 17.01], [1.614, 1.505, 17.01], [7.508, 0.964, 17.018], [5.899, 2.578, 17.021], [2.145, 3.659, 17.022], [0.54, 5.244, 17.024], [6.433, 4.716, 17.026], [4.289, 4.171, 17.03], [1.082, 7.399, 17.036], [5.348, 0.432, 17.039], [4.676, 2.95, 18.812], [2.536, 2.419, 18.814], [0.395, 1.882, 18.798], [6.276, 1.346, 18.817], [5.206, 5.09, 18.812], [3.065, 4.559, 18.814], [0.928, 4.021, 18.817], [6.815, 3.487, 18.815], [5.746, 7.229, 18.816], [3.605, 6.698, 18.797], [1.464, 6.161, 18.816], [7.346, 5.627, 18.812], [4.135, 0.813, 18.812], [1.999, 0.28, 18.813], [7.883, 7.765, 18.819], [5.894, 2.568, 20.599], [3.754, 2.033, 20.596], [1.614, 1.499, 20.596], [7.498, 0.965, 20.597], [6.427, 4.708, 20.598], [4.288, 4.173, 20.599], [2.15, 3.639, 20.6], [0.01, 3.103, 20.597], [6.964, 6.848, 20.599], [4.824, 6.312, 20.594], [2.684, 5.779, 20.595], [0.544, 5.243, 20.599], [5.359, 0.429, 20.601], [3.219, 7.918, 20.595], [1.08, 7.383, 20.602], [4.672, 2.949, 22.38], [2.532, 2.415, 22.381], [0.393, 1.879, 22.379], [6.276, 1.345, 22.383], [5.206, 5.089, 22.382], [3.066, 4.555, 22.381], [0.927, 4.019, 22.385], [6.812, 3.484, 22.382], [5.742, 7.229, 22.383], [3.602, 6.694, 22.378], [1.462, 6.159, 22.382], [7.346, 5.624, 22.381], [4.137, 0.81, 22.382], [1.997, 0.276, 22.384], [7.882, 7.764, 22.383], [5.892, 2.567, 24.165], [3.752, 2.031, 24.165], [1.612, 1.497, 24.165], [7.497, 0.961, 24.163], [6.427, 4.706, 24.163], [4.288, 4.171, 24.164], [2.147, 3.637, 24.167], [0.008, 3.101, 24.167], [6.962, 6.845, 24.166], [4.823, 6.31, 24.165], [2.683, 5.777, 24.161], [0.543, 5.24, 24.168], [5.356, 0.427, 24.17], [3.217, 7.916, 24.165], [1.078, 7.381, 24.168], [4.671, 2.947, 25.948], [2.53, 2.416, 25.949], [0.39, 1.877, 25.948], [6.273, 1.345, 25.95], [5.205, 5.088, 25.952], [3.064, 4.552, 25.942], [0.926, 4.017, 25.966], [6.81, 3.482, 25.947], [5.743, 7.229, 25.956], [3.604, 6.692, 25.947], [1.461, 6.159, 25.948], [7.346, 5.621, 25.949], [4.136, 0.807, 25.955], [1.996, 0.277, 25.958], [7.882, 7.758, 25.949]]}, "structure_relaxed_in_r2scan": {"lattice_angstrom": [[8.024, 0.0, 0.0], [0.0, 8.024, 0.0], [-0.977, 0.155, 41.603]], "species": ["Be", "Be", "Be", "Be", "Be", "Be", "Be", "Be", "Be", "Be", "Be", "Be", "Be", "Be", "Be", "Be", "Be", "Be", "Be", "Be", "Be", "Be", "Be", "Be", "Be", "Be", "Be", "Be", "Be", "Be", "In", "In", "In", "In", "P", "P", "P", "P", "Al", "Al", "Al", "Al", "P", "P", "P", "P", "In", "In", "In", "In", "P", "P", "P", "P", "Al", "Al", "Al", "Al", "P", "P", "P", "P", "In", "In", "In", "In", "P", "P", "P", "P", "Al", "Al", "Al", "Al", "P", "P", "P", "P", "In", "In", "In", "In", "P", "P", "P", "P", "Al", "Al", "Al", "Al", "P", "P", "P", "P", "In", "In", "In", "In", "Be", "Be", "Be", "Be", "Be", "Be", "Be", "Be", "Be", "Be", "Be", "Be", "Be", "Be", "Be", "Be", "Be", "Be", "Be", "Be", "Be", "Be", "Be", "Be", "Be", "Be", "Be", "Be", "Be", "Be", "Be", "Be", "Be", "Be", "Be", "Be", "Be", "Be", "Be", "Be", "Be", "Be", "Be", "Be", "Be", "Be", "Be", "Be", "Be", "Be", "Be", "Be", "Be", "Be", "Be", "Be", "Be", "Be", "Be", "Be", "Be", "Be", "Be", "Be", "Be", "Be", "Be", "Be", "Be", "Be", "Be", "Be", "Be", "Be", "Be", "Be", "Be", "Be", "Be", "Be", "Be", "Be", "Be", "Be", "Be", "Be", "Be", "Be", "Be", "Be", "Be", "Be", "Be", "Be", "Be", "Be", "Be", "Be", "Be", "Be", "Be", "Be", "Be", "Be", "Be"], "cartesian_positions_angstrom": [[3.682, 5.616, -13.923], [0.447, 0.799, -13.914], [7.411, 4.551, -13.897], [4.732, 1.872, -13.906], [5.258, 4.025, -13.9], [4.19, 7.763, -13.888], [0.985, 2.955, -13.891], [5.806, 6.162, -13.899], [7.951, 6.682, -13.896], [2.595, 1.346, -13.898], [6.877, 2.414, -13.902], [1.518, 5.088, -13.894], [2.05, 7.243, -13.889], [3.122, 3.486, -13.874], [6.324, 0.279, -13.876], [2.477, 6.004, -12.201], [1.338, 1.709, -12.174], [5.63, 2.803, -12.15], [4.57, 6.531, -12.119], [7.264, 1.178, -12.113], [3.518, 2.252, -12.12], [6.741, 7.078, -12.099], [6.19, 4.909, -12.103], [0.29, 5.461, -12.102], [4.045, 4.401, -12.07], [7.779, 3.323, -12.074], [0.828, 7.602, -12.043], [5.1, 0.647, -12.048], [2.97, 0.114, -12.015], [1.902, 3.864, -11.98], [1.897, 5.954, -9.911], [6.108, 1.981, -9.906], [2.107, 2.064, -9.909], [5.922, 6.062, -9.896], [0.076, 2.001, -8.321], [3.928, 6.021, -8.32], [4.085, 2.016, -8.31], [7.947, 6.014, -8.307], [4.015, 4.019, -6.999], [8.019, 4.006, -7.001], [4.006, 8.028, -7.005], [0.004, 0.001, -7.001], [6.016, 0.0, -5.7], [6.018, 4.012, -5.693], [2.006, 0.001, -5.694], [2.005, 4.012, -5.698], [6.018, 6.018, -4.14], [6.018, 2.006, -4.14], [2.006, 6.018, -4.14], [2.006, 2.006, -4.14], [0.0, 6.018, -2.588], [0.0, 2.006, -2.588], [4.012, 6.018, -2.588], [4.012, 2.006, -2.588], [0.0, 0.0, -1.294], [8.024, 4.012, -1.294], [4.012, 8.024, -1.294], [4.012, 4.012, -1.294], [6.018, 0.0, 0.0], [6.018, 4.012, 0.0], [2.006, 0.0, 0.0], [2.006, 4.012, 0.0], [6.018, 6.018, 1.552], [6.018, 2.006, 1.552], [2.006, 6.018, 1.552], [2.006, 2.006, 1.552], [0.0, 6.018, 3.104], [0.0, 2.006, 3.104], [4.012, 6.018, 3.104], [4.012, 2.006, 3.104], [0.0, 0.0, 4.398], [8.024, 4.012, 4.398], [4.012, 8.024, 4.398], [4.012, 4.012, 4.398], [6.018, -0.011, 5.702], [6.018, 4.0, 5.702], [2.006, 0.001, 5.703], [2.006, 4.013, 5.704], [6.016, 6.004, 7.256], [6.023, 1.993, 7.257], [2.012, 6.019, 7.259], [2.001, 2.006, 7.26], [4.013, 1.991, 8.807], [0.001, 6.006, 8.808], [4.016, 6.005, 8.819], [8.023, 1.996, 8.822], [4.016, 3.989, 10.116], [4.015, -0.007, 10.122], [8.018, 8.003, 10.12], [0.002, 4.009, 10.123], [2.003, 7.935, 11.425], [2.014, 3.926, 11.433], [6.019, 4.06, 11.437], [6.017, 0.047, 11.446], [1.962, 1.895, 13.017], [2.091, 5.912, 13.023], [5.976, 6.076, 13.035], [6.094, 2.074, 13.036], [0.362, 1.886, 15.132], [3.605, 6.706, 15.143], [4.131, 0.813, 15.153], [7.353, 5.621, 15.187], [4.66, 2.958, 15.185], [0.924, 4.026, 15.21], [7.875, 7.763, 15.196], [1.981, 0.276, 15.23], [3.062, 4.548, 15.217], [6.807, 3.498, 15.229], [5.197, 5.066, 15.249], [5.727, 7.249, 15.266], [2.537, 2.45, 15.291], [1.437, 6.181, 15.302], [6.264, 1.32, 15.312], [4.827, 6.309, 17.014], [3.767, 2.025, 17.01], [0.014, 3.105, 17.007], [3.214, 7.925, 17.007], [2.694, 5.78, 17.02], [6.965, 6.85, 17.017], [1.616, 1.504, 17.023], [7.508, 0.962, 17.023], [5.895, 2.58, 17.032], [2.139, 3.657, 17.039], [0.543, 5.237, 17.03], [6.429, 4.717, 17.027], [4.287, 4.169, 17.032], [1.076, 7.4, 17.041], [5.346, 0.431, 17.049], [4.671, 2.953, 18.806], [2.532, 2.42, 18.811], [0.389, 1.884, 18.796], [6.274, 1.346, 18.813], [5.204, 5.089, 18.809], [3.065, 4.556, 18.808], [0.926, 4.022, 18.814], [6.811, 3.488, 18.806], [5.742, 7.232, 18.813], [3.599, 6.701, 18.796], [1.46, 6.164, 18.811], [7.342, 5.628, 18.805], [4.132, 0.812, 18.807], [1.995, 0.277, 18.809], [7.879, 7.766, 18.81], [5.894, 2.57, 20.591], [3.753, 2.034, 20.584], [1.616, 1.499, 20.587], [7.498, 0.964, 20.586], [6.429, 4.708, 20.588], [4.288, 4.174, 20.589], [2.149, 3.639, 20.591], [0.009, 3.106, 20.585], [6.963, 6.849, 20.59], [4.824, 6.314, 20.584], [2.684, 5.778, 20.587], [0.543, 5.243, 20.588], [5.358, 0.428, 20.593], [3.218, 7.92, 20.585], [1.079, 7.385, 20.592], [4.672, 2.954, 22.368], [2.533, 2.418, 22.371], [0.392, 1.882, 22.364], [6.279, 1.347, 22.371], [5.208, 5.091, 22.368], [3.068, 4.557, 22.369], [0.928, 4.023, 22.373], [6.811, 3.488, 22.368], [5.742, 7.233, 22.371], [3.602, 6.698, 22.365], [1.463, 6.163, 22.369], [7.348, 5.626, 22.369], [4.137, 0.813, 22.37], [1.998, 0.278, 22.37], [7.881, 7.768, 22.37], [5.894, 2.57, 24.147], [3.752, 2.033, 24.147], [1.615, 1.499, 24.148], [7.498, 0.962, 24.147], [6.43, 4.707, 24.149], [4.288, 4.172, 24.151], [2.15, 3.638, 24.153], [0.008, 3.103, 24.15], [6.963, 6.847, 24.149], [4.823, 6.312, 24.146], [2.685, 5.778, 24.146], [0.543, 5.243, 24.151], [5.358, 0.428, 24.155], [3.218, 7.918, 24.151], [1.079, 7.383, 24.152], [4.67, 2.948, 25.925], [2.531, 2.416, 25.926], [0.389, 1.878, 25.922], [6.276, 1.346, 25.924], [5.208, 5.088, 25.928], [3.065, 4.554, 25.924], [0.928, 4.017, 25.942], [6.809, 3.484, 25.928], [5.745, 7.229, 25.933], [3.6, 6.694, 25.923], [1.464, 6.161, 25.922], [7.344, 5.623, 25.924], [4.133, 0.809, 25.933], [1.997, 0.275, 25.935], [7.879, 7.76, 25.929]]}}, {"contact_face": "(0001)", "contact_strains_percent": [2.3, -3.4], "area_angstrom2": 96.6, "formula": "Al24Be176In30P48", "electron_barrier_eV": 0.88, "hole_barrier_eV": 1.35, "interface_energy_J_per_m2": 1.4, "k_mesh": [4, 2, 1], "largest_force_eV_per_angstrom": 0.081, "relaxation_settled": true, "thickest_mixed_layer_angstrom": 0.0, "contact_atoms": 176, "contact_atoms_over_3.6_angstrom_from_the_semiconductors": 132, "structure_from_the_learned_potential": {"lattice_angstrom": [[8.024, 0.0, 0.0], [0.0, 12.035, 0.0], [-1.975, -0.646, 39.866]], "species": ["Be", "Be", "Be", "Be", "Be", "Be", "Be", "Be", "Be", "Be", "Be", "Be", "Be", "Be", "Be", "Be", "Be", "Be", "Be", "Be", "Be", "Be", "Be", "Be", "Be", "Be", "Be", "Be", "Be", "Be", "Be", "Be", "Be", "Be", "Be", "Be", "Be", "Be", "Be", "Be", "Be", "Be", "Be", "Be", "In", "In", "In", "In", "In", "In", "P", "P", "P", "P", "P", "P", "Al", "Al", "Al", "Al", "Al", "Al", "P", "P", "P", "P", "P", "P", "In", "In", "In", "In", "In", "In", "P", "P", "P", "P", "P", "P", "Al", "Al", "Al", "Al", "Al", "Al", "P", "P", "P", "P", "P", "P", "In", "In", "In", "In", "In", "In", "P", "P", "P", "P", "P", "P", "Al", "Al", "Al", "Al", "Al", "Al", "P", "P", "P", "P", "P", "P", "In", "In", "In", "In", "In", "In", "P", "P", "P", "P", "P", "P", "Al", "Al", "Al", "Al", "Al", "Al", "P", "P", "P", "P", "P", "P", "In", "In", "In", "In", "In", "In", "Be", "Be", "Be", "Be", "Be", "Be", "Be", "Be", "Be", "Be", "Be", "Be", "Be", "Be", "Be", "Be", "Be", "Be", "Be", "Be", "Be", "Be", "Be", "Be", "Be", "Be", "Be", "Be", "Be", "Be", "Be", "Be", "Be", "Be", "Be", "Be", "Be", "Be", "Be", "Be", "Be", "Be", "Be", "Be", "Be", "Be", "Be", "Be", "Be", "Be", "Be", "Be", "Be", "Be", "Be", "Be", "Be", "Be", "Be", "Be", "Be", "Be", "Be", "Be", "Be", "Be", "Be", "Be", "Be", "Be", "Be", "Be", "Be", "Be", "Be", "Be", "Be", "Be", "Be", "Be", "Be", "Be", "Be", "Be", "Be", "Be", "Be", "Be", "Be", "Be", "Be", "Be", "Be", "Be", "Be", "Be", "Be", "Be", "Be", "Be", "Be", "Be", "Be", "Be", "Be", "Be", "Be", "Be", "Be", "Be", "Be", "Be", "Be", "Be", "Be", "Be", "Be", "Be", "Be", "Be", "Be", "Be", "Be", "Be", "Be", "Be", "Be", "Be", "Be", "Be", "Be", "Be"], "cartesian_positions_angstrom": [[3.859, 9.207, -13.945], [4.577, 5.372, -13.938], [0.935, 0.457, -13.922], [0.202, 4.283, -13.932], [7.513, 2.096, -13.926], [0.937, 6.486, -13.925], [3.126, 1.01, -13.913], [0.219, 10.301, -13.916], [6.78, 5.935, -13.916], [7.496, 8.122, -13.916], [3.125, 7.029, -13.916], [6.043, 9.759, -13.913], [5.312, 7.584, -13.914], [1.658, 8.655, -13.911], [2.4, 10.861, -13.91], [4.587, 11.404, -13.907], [5.307, 1.544, -13.903], [6.038, 3.754, -13.907], [1.669, 2.648, -13.906], [3.865, 3.19, -13.903], [6.773, 11.957, -13.897], [2.388, 4.84, -13.899], [6.279, 2.481, -12.176], [5.502, 6.283, -12.181], [2.624, 9.555, -12.174], [1.876, 1.345, -12.123], [3.351, 5.762, -12.148], [7.018, 10.675, -12.142], [4.778, 10.097, -12.145], [1.109, 5.202, -12.153], [0.414, 3.006, -12.116], [7.727, 6.852, -12.105], [1.148, 11.218, -12.1], [4.066, 7.934, -12.093], [0.419, 9.015, -12.091], [7.728, 0.831, -12.087], [6.988, 4.646, -12.08], [4.058, 1.904, -12.073], [3.344, 11.767, -12.072], [1.88, 7.374, -12.049], [4.801, 4.105, -12.058], [2.627, 3.58, -12.043], [6.256, 8.461, -12.042], [5.528, 0.247, -12.002], [5.978, 10.094, -9.894], [1.955, 10.015, -9.89], [6.171, 6.08, -9.882], [2.141, 5.627, -9.862], [5.903, 1.878, -9.861], [1.941, 2.459, -9.822], [4.13, 6.009, -8.31], [3.972, 10.032, -8.311], [7.951, 2.027, -8.308], [7.989, 10.046, -8.305], [0.113, 6.014, -8.293], [3.942, 2.011, -8.26], [4.033, 8.019, -7.008], [0.031, 8.031, -6.993], [-0.02, 0.023, -6.998], [3.968, 12.032, -6.982], [8.014, 4.018, -6.975], [4.054, 4.021, -6.969], [5.994, -0.001, -5.714], [6.035, 4.013, -5.674], [6.039, 8.022, -5.715], [1.974, -0.002, -5.696], [2.02, 4.012, -5.711], [2.034, 8.026, -5.707], [6.018, 10.03, -4.14], [6.018, 2.006, -4.14], [6.018, 6.018, -4.14], [2.006, 10.03, -4.14], [2.006, 2.006, -4.14], [2.006, 6.018, -4.14], [0.0, 10.03, -2.588], [0.0, 2.006, -2.588], [0.0, 6.018, -2.588], [4.012, 10.03, -2.588], [4.012, 2.006, -2.588], [4.012, 6.018, -2.588], [0.0, 0.0, -1.294], [0.0, 4.012, -1.294], [0.0, 8.024, -1.294], [4.012, 12.035, -1.294], [4.012, 4.012, -1.294], [4.012, 8.024, -1.294], [6.018, 0.0, 0.0], [6.018, 4.012, 0.0], [6.018, 8.024, 0.0], [2.006, 0.0, 0.0], [2.006, 4.012, 0.0], [2.006, 8.024, 0.0], [6.018, 10.03, 1.552], [6.018, 2.006, 1.552], [6.018, 6.018, 1.552], [2.006, 10.03, 1.552], [2.006, 2.006, 1.552], [2.006, 6.018, 1.552], [0.0, 10.03, 3.104], [0.0, 2.006, 3.104], [0.0, 6.018, 3.104], [4.012, 10.03, 3.104], [4.012, 2.006, 3.104], [4.012, 6.018, 3.104], [0.0, 0.0, 4.398], [0.0, 4.012, 4.398], [0.0, 8.024, 4.398], [4.012, 12.035, 4.398], [4.012, 4.012, 4.398], [4.012, 8.024, 4.398], [6.02, -0.014, 5.698], [6.019, 3.996, 5.699], [6.017, 8.007, 5.698], [2.004, 0.002, 5.696], [2.007, 4.015, 5.697], [2.008, 8.028, 5.696], [1.998, 2.01, 7.241], [2.01, 6.025, 7.242], [2.0, 10.035, 7.244], [6.014, 10.013, 7.242], [6.024, 1.989, 7.247], [6.011, 5.999, 7.246], [4.009, 1.987, 8.797], [0.002, 6.012, 8.8], [4.008, 10.032, 8.805], [8.02, 10.007, 8.81], [4.009, 6.002, 8.817], [0.004, 2.001, 8.821], [4.019, 8.026, 10.079], [8.023, 12.014, 10.086], [3.997, 3.978, 10.089], [8.025, 4.022, 10.097], [4.009, -0.001, 10.1], [0.003, 8.002, 10.101], [6.004, 4.098, 11.384], [6.023, 0.086, 11.399], [2.023, 7.911, 11.397], [6.019, 8.107, 11.402], [2.001, 11.91, 11.406], [2.0, 3.89, 11.417], [6.14, 2.127, 12.972], [5.825, 6.117, 12.969], [2.185, 5.888, 12.98], [6.071, 10.143, 12.988], [1.832, 1.847, 12.994], [2.072, 9.882, 12.994], [7.738, 2.001, 15.098], [4.059, 9.119, 15.111], [0.408, 10.205, 15.123], [4.077, 3.087, 15.141], [3.342, 6.949, 15.16], [3.337, 0.915, 15.169], [7.707, 8.007, 15.177], [4.783, 5.257, 15.176], [0.416, 4.196, 15.182], [4.797, 11.304, 15.184], [6.989, 11.85, 15.195], [6.272, 3.656, 15.199], [7.004, 5.831, 15.21], [1.137, 0.348, 15.208], [5.528, 7.482, 15.219], [1.864, 8.558, 15.221], [1.141, 6.382, 15.226], [2.605, 4.721, 15.233], [2.618, 10.795, 15.242], [5.506, 1.416, 15.249], [1.903, 2.584, 15.282], [6.258, 9.632, 15.292], [3.546, 5.658, 16.982], [2.814, 9.48, 16.996], [4.27, 1.822, 16.998], [4.995, 10.022, 16.999], [0.62, 8.929, 16.997], [7.921, 0.728, 16.999], [6.47, 2.366, 17.001], [5.735, 6.191, 17.003], [0.622, 2.913, 17.005], [5.007, 3.994, 17.003], [7.202, 10.576, 17.006], [4.272, 7.837, 17.004], [1.358, 5.095, 17.009], [2.086, 1.265, 17.011], [7.925, 6.741, 17.013], [1.351, 11.114, 17.011], [5.738, 0.159, 17.014], [7.194, 4.549, 17.015], [2.089, 7.287, 17.014], [3.551, 11.671, 17.018], [6.464, 8.362, 17.027], [2.833, 3.462, 17.034], [2.619, 10.761, 18.804], [0.43, 10.212, 18.795], [6.265, 9.666, 18.806], [4.075, 9.119, 18.793], [3.347, 0.914, 18.802], [1.16, 0.366, 18.805], [6.996, 11.854, 18.803], [4.809, 11.306, 18.804], [1.89, 2.555, 18.81], [7.724, 2.007, 18.79], [5.537, 1.458, 18.804], [2.619, 4.744, 18.803], [0.431, 4.196, 18.806], [6.266, 3.646, 18.803], [4.081, 3.099, 18.803], [3.347, 6.93, 18.796], [1.16, 6.384, 18.806], [6.995, 5.836, 18.804], [4.807, 5.287, 18.794], [1.888, 8.573, 18.802], [7.724, 8.024, 18.806], [5.535, 7.474, 18.806], [1.352, 11.113, 20.587], [7.188, 10.565, 20.586], [4.999, 10.018, 20.585], [2.811, 9.473, 20.584], [2.082, 1.266, 20.588], [7.917, 0.72, 20.585], [5.729, 0.171, 20.588], [3.54, 11.66, 20.59], [0.623, 2.906, 20.588], [6.459, 2.359, 20.584], [4.27, 1.813, 20.586], [1.352, 5.094, 20.588], [7.187, 4.548, 20.588], [4.999, 4.001, 20.586], [2.811, 3.453, 20.59], [2.082, 7.284, 20.586], [7.917, 6.736, 20.588], [5.729, 6.189, 20.585], [3.541, 5.643, 20.582], [0.622, 8.925, 20.585], [6.457, 8.377, 20.589], [4.269, 7.831, 20.586], [2.617, 10.759, 22.374], [0.428, 10.212, 22.37], [6.263, 9.664, 22.37], [4.075, 9.117, 22.369], [3.345, 0.91, 22.373], [1.157, 0.364, 22.37], [6.993, 11.852, 22.37], [4.804, 11.305, 22.374], [1.886, 2.552, 22.375], [7.722, 2.005, 22.372], [5.534, 1.458, 22.368], [2.616, 4.741, 22.367], [0.427, 4.192, 22.374], [6.262, 3.646, 22.368], [4.075, 3.098, 22.373], [3.346, 6.928, 22.37], [1.157, 6.381, 22.369], [6.992, 5.834, 22.37], [4.804, 5.287, 22.368], [1.887, 8.572, 22.366], [7.722, 8.023, 22.372], [5.533, 7.476, 22.37], [1.349, 11.112, 24.156], [7.186, 10.561, 24.154], [4.998, 10.019, 24.155], [2.809, 9.471, 24.15], [2.079, 1.263, 24.158], [7.915, 0.716, 24.155], [5.726, 0.169, 24.155], [3.54, 11.658, 24.171], [0.62, 2.906, 24.172], [6.456, 2.355, 24.15], [4.266, 1.81, 24.155], [1.347, 5.093, 24.15], [7.183, 4.546, 24.153], [4.994, 4.001, 24.156], [2.808, 3.449, 24.154], [2.077, 7.279, 24.146], [7.914, 6.734, 24.158], [5.724, 6.19, 24.151], [3.536, 5.64, 24.151], [0.618, 8.924, 24.152], [6.454, 8.374, 24.154], [4.265, 7.832, 24.162]]}, "structure_relaxed_in_r2scan": {"lattice_angstrom": [[8.024, 0.0, 0.0], [0.0, 12.035, 0.0], [-1.98, -0.648, 39.837]], "species": ["Be", "Be", "Be", "Be", "Be", "Be", "Be", "Be", "Be", "Be", "Be", "Be", "Be", "Be", "Be", "Be", "Be", "Be", "Be", "Be", "Be", "Be", "Be", "Be", "Be", "Be", "Be", "Be", "Be", "Be", "Be", "Be", "Be", "Be", "Be", "Be", "Be", "Be", "Be", "Be", "Be", "Be", "Be", "Be", "In", "In", "In", "In", "In", "In", "P", "P", "P", "P", "P", "P", "Al", "Al", "Al", "Al", "Al", "Al", "P", "P", "P", "P", "P", "P", "In", "In", "In", "In", "In", "In", "P", "P", "P", "P", "P", "P", "Al", "Al", "Al", "Al", "Al", "Al", "P", "P", "P", "P", "P", "P", "In", "In", "In", "In", "In", "In", "P", "P", "P", "P", "P", "P", "Al", "Al", "Al", "Al", "Al", "Al", "P", "P", "P", "P", "P", "P", "In", "In", "In", "In", "In", "In", "P", "P", "P", "P", "P", "P", "Al", "Al", "Al", "Al", "Al", "Al", "P", "P", "P", "P", "P", "P", "In", "In", "In", "In", "In", "In", "Be", "Be", "Be", "Be", "Be", "Be", "Be", "Be", "Be", "Be", "Be", "Be", "Be", "Be", "Be", "Be", "Be", "Be", "Be", "Be", "Be", "Be", "Be", "Be", "Be", "Be", "Be", "Be", "Be", "Be", "Be", "Be", "Be", "Be", "Be", "Be", "Be", "Be", "Be", "Be", "Be", "Be", "Be", "Be", "Be", "Be", "Be", "Be", "Be", "Be", "Be", "Be", "Be", "Be", "Be", "Be", "Be", "Be", "Be", "Be", "Be", "Be", "Be", "Be", "Be", "Be", "Be", "Be", "Be", "Be", "Be", "Be", "Be", "Be", "Be", "Be", "Be", "Be", "Be", "Be", "Be", "Be", "Be", "Be", "Be", "Be", "Be", "Be", "Be", "Be", "Be", "Be", "Be", "Be", "Be", "Be", "Be", "Be", "Be", "Be", "Be", "Be", "Be", "Be", "Be", "Be", "Be", "Be", "Be", "Be", "Be", "Be", "Be", "Be", "Be", "Be", "Be", "Be", "Be", "Be", "Be", "Be", "Be", "Be", "Be", "Be", "Be", "Be", "Be", "Be", "Be", "Be"], "cartesian_positions_angstrom": [[3.874, 9.213, -13.922], [4.588, 5.373, -13.915], [0.939, 0.455, -13.906], [0.213, 4.288, -13.903], [7.529, 2.103, -13.908], [0.953, 6.483, -13.89], [3.145, 1.014, -13.897], [0.23, 10.302, -13.903], [6.793, 5.939, -13.901], [7.511, 8.124, -13.885], [3.14, 7.032, -13.89], [6.057, 9.765, -13.897], [5.327, 7.593, -13.892], [1.669, 8.667, -13.893], [2.413, 10.873, -13.896], [4.601, 11.407, -13.884], [5.321, 1.551, -13.893], [6.048, 3.765, -13.889], [1.681, 2.666, -13.89], [3.872, 3.195, -13.879], [6.78, 11.96, -13.878], [2.4, 4.843, -13.884], [6.278, 2.483, -12.182], [5.496, 6.284, -12.194], [2.632, 9.567, -12.174], [1.869, 1.337, -12.171], [3.348, 5.743, -12.13], [7.02, 10.676, -12.141], [4.772, 10.097, -12.148], [1.122, 5.175, -12.124], [0.411, 3.002, -12.089], [7.721, 6.839, -12.094], [1.14, 11.215, -12.092], [4.065, 7.933, -12.077], [0.414, 9.024, -12.085], [7.717, 0.824, -12.083], [6.987, 4.642, -12.066], [4.063, 1.906, -12.094], [3.341, 11.761, -12.059], [1.884, 7.401, -12.054], [4.799, 4.098, -12.04], [2.624, 3.572, -12.033], [6.256, 8.456, -12.018], [5.528, 0.246, -12.002], [5.974, 10.099, -9.911], [1.95, 10.008, -9.902], [6.101, 6.054, -9.904], [2.063, 5.981, -9.902], [5.974, 1.901, -9.888], [1.993, 2.043, -9.891], [4.07, 6.017, -8.322], [3.974, 10.03, -8.32], [8.002, 2.007, -8.312], [7.981, 10.037, -8.309], [0.057, 6.014, -8.303], [3.988, 2.004, -8.29], [4.019, 8.022, -7.006], [0.006, 8.027, -6.998], [-0.013, 0.005, -6.994], [3.985, 12.027, -6.991], [8.029, 4.008, -6.998], [4.029, 4.02, -7.0], [6.001, 0.0, -5.697], [6.027, 4.012, -5.693], [6.022, 8.022, -5.698], [1.987, -0.0, -5.689], [2.017, 4.013, -5.7], [2.013, 8.025, -5.7], [6.018, 10.03, -4.14], [6.018, 2.006, -4.14], [6.018, 6.018, -4.14], [2.006, 10.03, -4.14], [2.006, 2.006, -4.14], [2.006, 6.018, -4.14], [0.0, 10.03, -2.588], [0.0, 2.006, -2.588], [0.0, 6.018, -2.588], [4.012, 10.03, -2.588], [4.012, 2.006, -2.588], [4.012, 6.018, -2.588], [0.0, 0.0, -1.294], [0.0, 4.012, -1.294], [0.0, 8.024, -1.294], [4.012, 12.035, -1.294], [4.012, 4.012, -1.294], [4.012, 8.024, -1.294], [6.018, 0.0, 0.0], [6.018, 4.012, 0.0], [6.018, 8.024, 0.0], [2.006, 0.0, 0.0], [2.006, 4.012, 0.0], [2.006, 8.024, 0.0], [6.018, 10.03, 1.552], [6.018, 2.006, 1.552], [6.018, 6.018, 1.552], [2.006, 10.03, 1.552], [2.006, 2.006, 1.552], [2.006, 6.018, 1.552], [0.0, 10.03, 3.104], [0.0, 2.006, 3.104], [0.0, 6.018, 3.104], [4.012, 10.03, 3.104], [4.012, 2.006, 3.104], [4.012, 6.018, 3.104], [0.0, 0.0, 4.398], [0.0, 4.012, 4.398], [0.0, 8.024, 4.398], [4.012, 12.035, 4.398], [4.012, 4.012, 4.398], [4.012, 8.024, 4.398], [6.018, -0.004, 5.7], [6.018, 4.006, 5.7], [6.016, 8.017, 5.7], [2.004, 0.007, 5.7], [2.005, 4.019, 5.699], [2.006, 8.031, 5.7], [2.001, 2.014, 7.253], [2.006, 6.026, 7.253], [2.002, 10.038, 7.254], [6.013, 10.023, 7.252], [6.018, 2.0, 7.256], [6.014, 6.009, 7.255], [4.007, 2.005, 8.807], [-0.001, 6.02, 8.805], [4.008, 10.035, 8.81], [8.018, 10.027, 8.805], [4.008, 6.016, 8.814], [-0.001, 2.006, 8.812], [4.012, 8.028, 10.105], [8.018, 12.03, 10.106], [4.0, 4.005, 10.11], [8.024, 4.018, 10.105], [4.006, 0.005, 10.114], [-0.005, 8.022, 10.106], [6.012, 4.078, 11.409], [6.014, 0.077, 11.42], [2.006, 7.961, 11.412], [6.012, 8.092, 11.422], [1.997, 11.96, 11.421], [1.998, 3.937, 11.43], [6.053, 2.106, 13.017], [5.984, 6.096, 13.006], [2.008, 5.941, 13.004], [6.026, 10.128, 13.013], [1.906, 1.901, 13.023], [2.008, 9.937, 13.02], [7.745, 2.002, 15.107], [4.07, 9.111, 15.119], [0.414, 10.2, 15.131], [4.085, 3.091, 15.127], [3.356, 6.935, 15.16], [3.35, 0.904, 15.165], [7.717, 8.013, 15.17], [4.79, 5.258, 15.186], [0.433, 4.19, 15.175], [4.808, 11.308, 15.182], [6.99, 11.852, 15.184], [6.274, 3.658, 15.214], [7.017, 5.822, 15.229], [1.155, 0.347, 15.199], [5.538, 7.484, 15.221], [1.883, 8.549, 15.228], [1.15, 6.39, 15.246], [2.628, 4.724, 15.223], [2.633, 10.789, 15.254], [5.516, 1.411, 15.273], [1.906, 2.586, 15.302], [6.267, 9.623, 15.304], [3.54, 5.65, 16.985], [2.808, 9.47, 16.994], [4.259, 1.819, 16.983], [4.985, 10.018, 16.992], [0.619, 8.922, 16.982], [7.914, 0.719, 16.976], [6.46, 2.363, 16.997], [5.724, 6.185, 16.999], [0.616, 2.908, 16.994], [5.007, 3.99, 16.992], [7.193, 10.576, 16.998], [4.271, 7.833, 16.987], [1.355, 5.084, 17.0], [2.079, 1.252, 17.006], [7.917, 6.744, 17.0], [1.35, 11.109, 16.996], [5.738, 0.152, 17.012], [7.189, 4.538, 17.003], [2.091, 7.284, 17.01], [3.549, 11.669, 17.007], [6.461, 8.354, 17.022], [2.829, 3.463, 17.022], [2.618, 10.757, 18.787], [0.432, 10.205, 18.776], [6.263, 9.656, 18.788], [4.074, 9.106, 18.777], [3.344, 0.904, 18.784], [1.156, 0.356, 18.786], [6.994, 11.851, 18.786], [4.808, 11.304, 18.788], [1.889, 2.55, 18.791], [7.724, 1.997, 18.774], [5.534, 1.449, 18.787], [2.615, 4.734, 18.789], [0.428, 4.188, 18.786], [6.264, 3.644, 18.79], [4.081, 3.098, 18.783], [3.349, 6.928, 18.781], [1.162, 6.379, 18.786], [6.993, 5.827, 18.784], [4.806, 5.276, 18.78], [1.885, 8.564, 18.788], [7.722, 8.02, 18.787], [5.534, 7.472, 18.792], [1.354, 11.115, 20.575], [7.186, 10.566, 20.572], [5.0, 10.02, 20.571], [2.809, 9.47, 20.572], [2.081, 1.264, 20.577], [7.917, 0.715, 20.571], [5.73, 0.171, 20.58], [3.541, 11.661, 20.58], [0.624, 2.91, 20.575], [6.456, 2.361, 20.573], [4.269, 1.812, 20.57], [1.353, 5.094, 20.576], [7.187, 4.546, 20.576], [5.001, 4.0, 20.577], [2.811, 3.455, 20.58], [2.082, 7.285, 20.577], [7.916, 6.738, 20.575], [5.728, 6.19, 20.574], [3.538, 5.64, 20.57], [0.623, 8.922, 20.573], [6.458, 8.377, 20.58], [4.271, 7.831, 20.576], [2.618, 10.755, 22.367], [0.432, 10.209, 22.361], [6.266, 9.66, 22.363], [4.077, 9.114, 22.362], [3.347, 0.907, 22.366], [1.16, 0.361, 22.365], [6.995, 11.849, 22.364], [4.807, 11.304, 22.368], [1.889, 2.549, 22.367], [7.723, 2.001, 22.363], [5.537, 1.456, 22.363], [2.618, 4.735, 22.363], [0.429, 4.191, 22.369], [6.266, 3.643, 22.365], [4.077, 3.098, 22.365], [3.347, 6.926, 22.365], [1.16, 6.38, 22.364], [6.994, 5.83, 22.365], [4.807, 5.284, 22.363], [1.89, 8.567, 22.362], [7.724, 8.02, 22.367], [5.536, 7.473, 22.367], [1.356, 11.117, 24.155], [7.189, 10.564, 24.151], [5.005, 10.024, 24.152], [2.812, 9.473, 24.147], [2.082, 1.269, 24.154], [7.92, 0.718, 24.154], [5.73, 0.173, 24.154], [3.545, 11.659, 24.168], [0.628, 2.91, 24.164], [6.458, 2.362, 24.15], [4.274, 1.816, 24.152], [1.353, 5.098, 24.152], [7.187, 4.547, 24.155], [5.001, 4.003, 24.156], [2.811, 3.451, 24.155], [2.082, 7.283, 24.15], [7.92, 6.736, 24.161], [5.73, 6.194, 24.154], [3.541, 5.641, 24.149], [0.625, 8.926, 24.152], [6.458, 8.378, 24.154], [4.273, 7.833, 24.163]]}}], "notes_on_the_results": {"notes": ["in cell 1 the two interfaces together are rich in the semiconductor's anions, as the search could choose among a face's endings and add atoms; a real contact with fewer to draw on could have another barrier", "the search could add or remove atoms at the chemical potentials given, as if from a reservoir, and the interface energy includes what that gained; had the two crystals been their only source, with pure elements left over or the alloy's proportions shifted, the same cells would give 1.61 J/m², or less if those elements reacted in turn", "along (001) this ordered alloy is a stack of pure planes, and the search tried only three of each face's four endings, so which parent compound's layer meets the contact, and a surplus of up to a plane, may come from that limit or from only a slight preference"]}, "run_times": ["structure search with the learned potential PET-MAD, 3 runs (180 to 278 atoms): 1,087 to 1,610 s each on 16 vCPUs (AMD EPYC).", "r²SCAN relaxation in our DFT code, 3 runs (180 to 278 atoms): 80 to 1,236 s each on 16 vCPUs (AMD EPYC, Intel Xeon).", "r²SCAN single point in our DFT code (180 atoms): 909 s on 16 vCPUs (AMD EPYC).", "r²SCAN single point in our DFT code, 2 runs (203 to 278 atoms): 195 to 291 s each on 16 vCPUs (AMD EPYC, Intel Xeon)."]}